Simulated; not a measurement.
{"material": "amorphous SiO₂/largely crystalline HfO₂ with an oxide layer of 75% Gd and 25% Sr", "family": "dipole layers between amorphous silica and largely crystalline hafnia", "design": {"dopant": "Sr", "codopant": "Gd", "share": 75}, "added_cations_1e14_per_cm2": {"Gd": 5.44, "Sr": 1.81}, "method": "Learned potentials made this structure. NEP89 quenched the two films, and PET-MAD relaxed them, and then, with every mass set to 25 u, melted the middle of the stack at 5000 K, held it at 3200 K for 4.5 ps, cooled it to 1400 K in 9 ps and then to 100 K, and relaxed it. r²SCAN in VASP at 420 eV (PAW, Γ point, dipole correction) then relaxed it for up to 12 steps, towards 0.12 eV/Å. Atoms tagged 0 stayed where the potentials put them, and those tagged 2 moved as one body. A threshold shift is the vacuum step of a blank, which is the same stack with a layer of HfO₂, less this stack's. The learned potential is poor for open 4f shells, so it melted Y in place of Gd, and only the DFT relaxation tells the two apart. There Gd is trivalent, with its 4f electrons held in the core, so their levels are left out of the gap. Our DFT code has no PAW file of Eu, Gd or Yb with 4f in the core, so VASP calculated these cells. The undoped ones are our DFT code's.", "check_against_measurements": "This method missed its check: for six elements, differences between mean shifts were 0.32 V off, where 0.25 was allowed and predicting no change gives 0.44. That supports a large change's direction, and not its size. The other quantities are unchecked. Measured with Gd alone, in other stacks: about −0.35 V from a cap of unknown dose, though +0.11 V without the gate's silicon overlayer (Caraveo-Frescas et al., Applied Physics Letters, 2012). Measured with Sr alone, in other stacks: the most negative of five caps of unknown dose (Kirsch et al., Applied Physics Letters, 2008), whose shifts were 0.25 to 0.6 V in size (Sivasubramani et al., VLSI Symposium 2007).", "limits": "There is no silicon channel, gate metal or fixed charge, and the layer was put at the interface by hand. The potentials have no explicit long-range electrostatics. PET-MAD's energies favour large dipoles more than r²SCAN's do, so it probably exaggerates differences between layers. The slab's free faces can set its gap. The melt's height is fixed by an assumed volume for each oxide, which the added thickness mostly repeats.", "note": "This is one small glass. Its step scatters from glass to glass by 0.6 to 1.2 V, depending on the layer, so only the mean of many is a prediction. A state's shares are of its weight inside VASP's PAW spheres, and another division would give other shares.", "zero_of_the_shifts": "The blank only adds HfO₂ to HfO₂, which should shift nothing, yet its vacuum step lies 0.26 ± 0.05 V from that of the stack with no layer, for an unknown cause. So the zero of these shifts is unsure by about that much, and those from the blank were mostly more negative than the measured ones.", "threshold_shift_of_all_cells_V": {"mean": -0.618, "standard_error": 0.074, "cells": 128, "mean_from_the_stack_with_no_layer": -0.353}, "r2SCAN": {"vacuum_step_hafnia_less_silica_eV": 1.101, "slab_gap_eV": 2.612, "highest_filled_state_shares": {"Si": 0.0, "O": 0.91, "Hf": 0.08, "Gd": 0.01, "Sr": 0.0}, "lowest_empty_state_shares": {"Si": 0.43, "O": 0.57, "Hf": 0.0, "Gd": 0.0, "Sr": 0.0}, "threshold_shift_V": -2.506, "largest_force_left_eV_per_angstrom": 0.148, "dopants": {"Gd": {"effective_coordination_number": 5.44, "oxygen_bond_angstrom": 2.308, "share_of_its_oxygens_on_Si": 0.27, "share_of_its_oxygens_on_Hf": 0.64}, "Sr": {"effective_coordination_number": 3.73, "oxygen_bond_angstrom": 2.47, "share_of_its_oxygens_on_Si": 0.44, "share_of_its_oxygens_on_Hf": 0.44}}, "Si_O_Si_bridges": 44, "oxygens_on_one_Si": 7, "O_O_bonds": 0}, "structure_from_the_learned_potentials": {"cell_angstrom": [10.5, 10.5, 29.0], "elements": "Si O Si O O Si Si O Si O O O O Si O Si O O O O Si O Si O O Si Si Si O O O O Si O O Si O O O Si O O O Si O Si O O O O O O O Si Si O O O O O O O Si Si Si O Si O O Si O O O Hf O O O Hf Hf O Hf O O O O O O O O O O Hf O O O Hf O O O Hf O O O O O Hf O O O Hf O Hf O Hf Hf O Hf O O O O O Hf Hf O Hf Hf O O O Hf O Hf Hf O O Hf O O O Hf O Hf Hf Gd O O Gd O O Sr O O Sr O O O Gd Gd Gd O O Gd", "tags": "0000110001101111111110100001111010101101010011010100110011100000000011001221112122121221222111111121221122212212212212111222111122122112212221111111111111111111111", "positions_angstrom": [[4.75, 7.036, 8.578], [2.42, 5.132, 5.832], [0.911, 1.338, 6.097], [9.968, 1.146, 5.328], [8.483, 0.235, 12.023], [7.433, 5.729, 9.316], [4.015, 5.354, 6.209], [6.361, 6.863, 8.788], [9.177, 10.267, 5.761], [10.054, 8.293, 9.298], [5.981, 10.375, 11.616], [8.077, 5.046, 7.93], [6.38, 5.961, 13.085], [4.498, 0.384, 11.062], [6.761, 4.841, 10.5], [9.824, 9.875, 12.528], [2.989, 4.545, 10.287], [7.706, 9.048, 10.195], [4.599, 0.774, 9.46], [1.972, 8.513, 9.805], [2.436, 5.003, 8.901], [4.184, 5.686, 7.818], [3.034, 8.061, 10.951], [8.884, 2.545, 8.042], [4.571, 6.675, 5.421], [6.017, 2.934, 6.184], [1.333, 4.062, 6.425], [7.404, 0.011, 10.85], [6.255, 8.401, 15.131], [9.51, 7.672, 19.998], [3.737, 9.472, 11.296], [9.097, 10.41, 7.401], [10.024, 4.204, 12.743], [2.568, 8.235, 5.44], [4.0, 1.532, 11.991], [8.727, 3.839, 7.069], [0.581, 0.227, 11.906], [7.146, 1.073, 9.624], [7.56, 3.459, 5.98], [8.965, 8.054, 10.427], [10.188, 4.301, 6.432], [6.762, 3.359, 12.725], [1.618, 2.688, 5.591], [0.97, 7.788, 8.793], [1.45, 6.231, 8.817], [0.249, 1.649, 11.222], [4.386, 8.223, 7.517], [1.611, 2.504, 10.963], [6.209, 0.022, 7.436], [9.942, 1.13, 9.875], [0.701, 8.116, 7.259], [10.209, 9.089, 5.24], [9.622, 8.379, 11.864], [2.196, 3.892, 11.619], [6.171, 10.5, 5.806], [0.667, 1.459, 7.696], [8.558, 6.541, 10.124], [3.151, 4.04, 12.89], [4.075, 7.152, 10.005], [5.818, 1.536, 5.345], [7.659, 10.104, 5.231], [1.819, 3.884, 7.947], [4.148, 8.184, 5.895], [5.887, 1.155, 8.546], [1.2, 8.951, 5.954], [4.926, 4.071, 5.792], [9.696, 1.158, 8.287], [5.078, 9.391, 5.305], [8.738, 5.03, 12.256], [7.119, 4.828, 12.174], [1.77, 10.483, 5.966], [5.759, 2.565, 7.755], [4.343, 8.006, 19.053], [4.282, 2.455, 23.345], [0.282, 9.458, 21.757], [6.49, 2.639, 17.91], [9.323, 4.18, 20.052], [5.507, 9.615, 19.47], [6.948, 7.705, 22.242], [1.868, 9.503, 17.935], [4.285, 5.953, 23.344], [3.139, 0.705, 23.767], [2.864, 7.287, 12.322], [5.581, 7.703, 23.715], [9.883, 2.636, 12.205], [0.284, 5.957, 21.756], [5.533, 9.457, 21.758], [6.826, 9.133, 17.983], [0.33, 4.204, 23.712], [8.058, 2.455, 21.953], [8.061, 5.955, 21.952], [2.369, 4.199, 17.965], [6.552, 6.166, 17.957], [3.938, 2.842, 18.444], [9.242, 2.639, 18.055], [5.356, 6.242, 19.537], [7.971, 4.538, 16.289], [4.05, 0.641, 19.87], [8.389, 4.205, 23.764], [0.017, 5.903, 19.742], [5.53, 2.456, 21.758], [3.141, 7.706, 23.766], [10.023, 9.808, 14.06], [1.56, 7.611, 20.111], [0.279, 2.454, 21.754], [9.534, 2.454, 23.341], [3.138, 4.206, 23.769], [3.153, 1.499, 16.329], [5.58, 4.204, 23.714], [9.537, 9.454, 23.345], [6.73, 0.734, 20.126], [9.534, 5.954, 23.342], [0.332, 0.706, 23.714], [7.924, 4.122, 18.34], [1.697, 4.205, 22.241], [2.811, 9.456, 21.954], [2.794, 0.836, 18.192], [5.533, 5.954, 21.757], [6.731, 7.755, 20.119], [9.106, 5.836, 18.263], [5.054, 3.952, 15.431], [8.391, 0.707, 23.769], [4.284, 9.455, 23.343], [6.947, 0.705, 22.243], [8.78, 7.49, 16.374], [0.476, 9.223, 19.614], [8.229, 7.744, 18.392], [4.025, 6.776, 15.584], [2.808, 2.456, 21.956], [2.812, 5.954, 21.955], [5.482, 2.261, 19.672], [5.581, 0.707, 23.716], [1.697, 0.704, 22.24], [6.542, 10.02, 16.177], [3.792, 5.547, 18.484], [8.059, 9.455, 21.961], [1.699, 7.705, 22.24], [1.096, 0.684, 20.02], [8.39, 7.702, 23.768], [0.332, 7.706, 23.713], [6.947, 4.205, 22.24], [1.126, 5.921, 18.046], [4.94, 2.319, 16.574], [0.05, 2.574, 19.592], [10.148, 9.131, 16.039], [1.997, 4.606, 16.09], [5.007, 0.273, 17.634], [10.128, 5.676, 16.207], [5.906, 1.277, 15.113], [8.359, 0.092, 16.02], [8.513, 2.358, 15.294], [6.412, 4.216, 19.999], [10.179, 4.291, 14.333], [5.32, 8.13, 13.044], [1.098, 7.289, 15.6], [1.423, 4.164, 20.005], [0.871, 4.796, 11.98], [2.484, 5.916, 14.398], [4.92, 2.753, 13.499], [2.807, 7.386, 17.466], [9.624, 9.32, 18.182], [1.391, 2.378, 18.097], [6.212, 6.014, 15.682]]}, "structure_after_r2SCAN": {"cell_angstrom": [10.5, 10.5, 29.0], "elements": "Si O Si O O Si Si O Si O O O O Si O Si O O O O Si O Si O O Si Si Si O O O O Si O O Si O O O Si O O O Si O Si O O O O O O O Si Si O O O O O O O Si Si Si O Si O O Si O O O Hf O O O Hf Hf O Hf O O O O O O O O O O Hf O O O Hf O O O Hf O O O O O Hf O O O Hf O Hf O Hf Hf O Hf O O O O O Hf Hf O Hf Hf O O O Hf O Hf Hf O O Hf O O O Hf O Hf Hf Gd O O Gd O O Sr O O Sr O O O Gd Gd Gd O O Gd", "tags": "0000110001101111111110100001111010101101010011010100110011100000000011001221112122121221222111111121221122212212212212111222111122122112212221111111111111111111111", "positions_angstrom": [[4.75, 7.036, 8.578], [2.42, 5.132, 5.832], [0.911, 1.338, 6.097], [9.968, 1.146, 5.328], [8.472, 0.239, 12.064], [7.411, 5.705, 9.307], [4.015, 5.354, 6.209], [6.361, 6.863, 8.788], [9.177, 10.267, 5.761], [10.077, 8.166, 9.424], [5.958, 10.516, 11.62], [8.077, 5.046, 7.93], [6.148, 5.464, 12.968], [4.452, 0.26, 11.005], [6.675, 4.703, 10.33], [9.788, 9.865, 12.603], [3.02, 4.422, 10.228], [7.728, 9.092, 10.218], [4.593, 0.702, 9.411], [2.045, 8.627, 9.621], [2.472, 5.003, 8.89], [4.184, 5.686, 7.818], [2.944, 8.014, 10.835], [8.884, 2.545, 8.042], [4.571, 6.675, 5.421], [6.017, 2.934, 6.184], [1.333, 4.062, 6.425], [7.389, 0.056, 10.88], [5.925, 7.941, 15.027], [9.124, 7.159, 19.787], [3.901, 9.245, 11.224], [9.097, 10.41, 7.401], [9.966, 4.041, 12.535], [2.568, 8.235, 5.44], [3.683, 1.309, 11.863], [8.727, 3.839, 7.069], [0.579, 0.053, 11.849], [7.154, 1.083, 9.604], [7.56, 3.459, 5.98], [8.919, 8.033, 10.52], [10.188, 4.301, 6.432], [6.656, 2.938, 12.316], [1.618, 2.688, 5.591], [0.97, 7.788, 8.793], [1.496, 6.242, 8.821], [0.262, 1.469, 11.151], [4.386, 8.223, 7.517], [1.55, 2.348, 10.715], [6.209, 0.022, 7.436], [9.89, 0.975, 9.851], [0.701, 8.116, 7.259], [10.209, 9.089, 5.24], [9.52, 8.348, 11.993], [2.124, 3.7, 11.442], [6.171, 10.5, 5.806], [0.667, 1.459, 7.696], [8.439, 6.534, 10.22], [2.982, 3.769, 12.776], [3.984, 7.025, 9.955], [5.818, 1.536, 5.345], [7.659, 10.104, 5.231], [1.819, 3.884, 7.947], [4.148, 8.184, 5.895], [5.887, 1.155, 8.546], [1.2, 8.951, 5.954], [4.926, 4.071, 5.792], [9.696, 1.158, 8.287], [5.078, 9.391, 5.305], [8.591, 4.725, 12.097], [6.977, 4.472, 11.987], [1.77, 10.483, 5.966], [5.759, 2.565, 7.755], [3.977, 7.473, 18.836], [3.858, 1.916, 23.104], [-0.142, 8.92, 21.516], [6.088, 2.137, 17.696], [8.917, 3.624, 19.796], [5.083, 9.092, 19.271], [6.524, 7.166, 22.001], [1.414, 9.01, 17.696], [3.86, 5.415, 23.103], [2.715, 0.167, 23.526], [2.522, 7.19, 12.099], [5.157, 7.165, 23.473], [9.926, 2.444, 12.15], [-0.14, 5.418, 21.515], [5.108, 8.919, 21.517], [6.418, 8.638, 17.798], [-0.095, 3.666, 23.47], [7.634, 1.916, 21.712], [7.636, 5.417, 21.71], [2.0, 3.683, 17.839], [6.162, 5.606, 17.764], [3.533, 2.303, 18.242], [8.863, 2.091, 17.814], [4.974, 5.709, 19.345], [7.714, 3.98, 16.068], [3.643, 0.1, 19.639], [7.964, 3.667, 23.523], [-0.416, 5.377, 19.53], [5.105, 1.918, 21.517], [2.716, 7.168, 23.525], [9.998, 9.993, 14.143], [1.151, 7.082, 19.864], [-0.145, 1.916, 21.513], [9.11, 1.916, 23.1], [2.714, 3.667, 23.528], [2.763, 0.973, 16.121], [5.156, 3.666, 23.473], [9.112, 8.916, 23.104], [6.315, 0.197, 19.897], [9.109, 5.416, 23.101], [-0.092, 0.168, 23.472], [7.542, 3.584, 18.135], [1.273, 3.667, 22.0], [2.386, 8.918, 21.713], [2.391, 0.329, 17.966], [5.108, 5.416, 21.516], [6.342, 7.217, 19.893], [8.645, 5.348, 18.103], [4.757, 3.491, 15.294], [7.966, 0.169, 23.528], [3.86, 8.917, 23.102], [6.523, 0.167, 22.002], [8.41, 7.05, 16.208], [0.079, 8.706, 19.414], [7.818, 7.267, 18.226], [3.695, 6.349, 15.306], [2.383, 1.918, 21.715], [2.387, 5.416, 21.713], [5.084, 1.719, 19.447], [5.156, 0.168, 23.475], [1.272, 0.166, 21.998], [6.151, 9.571, 16.027], [3.397, 5.014, 18.361], [7.635, 8.917, 21.72], [1.275, 7.167, 21.999], [0.708, 0.165, 19.79], [7.966, 7.164, 23.527], [-0.093, 7.168, 23.472], [6.522, 3.667, 21.999], [0.701, 5.367, 17.86], [4.538, 1.819, 16.366], [-0.336, 2.031, 19.371], [9.864, 8.726, 15.95], [1.794, 4.15, 15.973], [4.619, -0.201, 17.436], [9.729, 5.272, 16.068], [5.527, 0.812, 14.92], [7.976, -0.435, 15.85], [8.565, 1.74, 15.286], [6.025, 3.679, 19.778], [10.269, 4.272, 14.079], [4.845, 7.546, 13.095], [0.757, 6.889, 15.482], [1.006, 3.628, 19.798], [0.77, 4.626, 11.68], [2.049, 5.424, 14.241], [4.85, 2.428, 13.325], [2.406, 6.862, 17.268], [9.176, 8.872, 18.045], [0.996, 1.867, 17.875], [5.905, 5.523, 15.539]]}, "run_times": ["melt and quench of 2 cells with the learned potential PET-MAD, 64 runs (163 atoms): 2,127 to 6,183 s each on 4 vCPUs (AMD EPYC, Intel Xeon).", "r²SCAN relaxation in VASP, 128 runs (163 atoms): 764 to 6,133 s each on 16 vCPUs (AMD EPYC, Intel Xeon).", "HSE06 single point in VASP, 4 runs (163 atoms): 1,410 to 1,821 s each on 16 vCPUs (AMD EPYC, Intel Xeon)."]}